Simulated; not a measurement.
{"formula": "Au5Al2", "space_group": "C2/c", "property": "plasma frequency and Fermi velocity", "method": {"name": "r²SCAN", "program": "The DFT code and BoltzTraP2 26.3.1", "known_error": "In our tests on 28 metals, its plasma frequencies missed the measured ones by 13% in the median and were mostly too high, most of all in the magnets Fe and FeSn, at 1.7 and 2.6 times the measured."}, "notes": ["BoltzTraP2 interpolated the bands from 5457 irreducible k-points. The sums over the Fermi surface are at 300 K, without spin–orbit coupling. The plasma frequency is Drude's, unscreened. All electrons are taken to have one mean free path λ, which isn't calculated. Correlations that make electrons heavier are left out."], "values": {"plasma_frequency_eV": 5.99, "rms_fermi_velocity_1e5_m_per_s": 9.62, "resistivity_times_mean_free_path_1e-16_ohm_m2": 13.8, "lowest_plasma_frequency_eV": 5.73, "highest_plasma_frequency_eV": 6.39, "resistivity_times_mean_free_path_along_best_axis_1e-16_ohm_m2": 12.5, "resistivity_times_mean_free_path_along_worst_axis_1e-16_ohm_m2": 14.7}, "structure": {"cell": {"a": 13.535, "b": 6.403, "c": 6.2, "beta": 116.23}, "sites": [["Au", "4e", 0, 0.0396, 0.25], ["Au", "8f", 0.0862, 0.3421, 0.6387], ["Au", "8f", 0.2343, 0.0179, 0.4707], ["Al", "8f", 0.1249, 0.2621, 0.1046]], "relaxed_in": "r²SCAN", "starting_structure": "a calculated one from the Alexandria database"}, "ground_state": {"method": "r²SCAN", "program": "dft", "energy_above_hull_meV_per_atom": 14, "magnetic_order": "none"}, "notes_on_the_results": {"notes": ["The plasma frequency is 6.39 eV at 8° from the normal to the ab plane, 5.84 along b and 5.73 at 8° from a, with a root mean square of 5.99. On their own k-mesh, these sums have 0.26 states per eV and atom at the Fermi level.", "The resistivity times λ is 12.5 × 10⁻¹⁶ Ω m² at 9° from the normal to the ab plane, 14.3 along b and 14.7 at 9° from a, with a harmonic mean of 13.8."]}, "run_times": {"this_property": ["r²SCAN single point with band energies, 16 runs (14 atoms, 200 k-points): from 17 s (bands at 95 k-points) to 38 s (bands at 869 k-points) on 16 vCPUs (AMD EPYC), summing to 8.6 min.", "BoltzTraP2, band interpolation and Boltzmann transport, 4 runs (14 atoms, 6 bands): from 11 s (95 irreducible k-points) to 25 s (1,738 irreducible k-points) on 4 vCPUs (AMD EPYC), summing to 63 s.", "BoltzTraP2, band interpolation and Boltzmann transport (14 atoms, 6 bands, 5,457 irreducible k-points): 69 s on 32 vCPUs (AMD EPYC).", "Together these used 3.0 vCPU-hours."]}}